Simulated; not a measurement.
{"series": "Responses to fields and strains: Fluorite oxides with 3 Y on cation sites and 3 P on cation sites, in a cell of 32 formula units, stress-free", "what_changes": "the host", "about": "These values are gathered from the members' own records, and the series may have further members that aren't given here. A pair of members is compared in the methods that have both. The methods disagree on it if two put it in opposite orders, each by more than any stated margin, and it's otherwise too close to tell if one is within that margin. Signs are counted likewise. A percentage is null where the mean size is within the margin. Agreement between methods doesn't show that they're right.", "quantities": [{"quantity": "the tetragonal phase's mean static permittivity", "methods_and_checks": ["DFT, for one domain at 0 K, from structures that the learned potential PET-MAD proposed. Each functional has its own relaxations. Against measurements, the static permittivity of stress-free cells in r²SCAN+rVV10 had errors of −31 to +145% (8 values) in HfO2 and its alloys and −11 to +27% (6 values) in ZrO2 and its alloys."], "members": [{"member": "Hf0.5Zr0.5O2", "note": "In r²SCAN+rVV10, r²SCAN, PBEsol and HSE06 the tetragonal cell has distorted with the cell's own period, and only 65 to 73% of the Hf and Zr that could have eight bonds keep them. That can halve its permittivity.", "r²SCAN+rVV10": 31.7, "r²SCAN": 34.2, "PBEsol": 34.9, "LDA": 31.6, "HSE06": 36.1}, {"member": "HfO2", "note": "In every method the tetragonal cell has distorted with the cell's own period, and only 46 to 62% of the Hf and Zr that could have eight bonds keep them. That can halve its permittivity. In r²SCAN+rVV10 the tetragonal cell would deform if it were wholly free, so its permittivity is only that of a held cell. The other methods weren't tested for that.", "PBEsol": 45.1, "LDA": 34.1, "HSE06": 31.1}]}, {"quantity": "the monoclinic phase's mean static permittivity", "methods_and_checks": ["DFT, for one domain at 0 K, from structures that the learned potential PET-MAD proposed. Each functional has its own relaxations. Against measurements, the static permittivity of stress-free cells in r²SCAN+rVV10 had errors of −31 to +145% (8 values) in HfO2 and its alloys and −11 to +27% (6 values) in ZrO2 and its alloys."], "members": [{"member": "Hf0.5Zr0.5O2", "note": "Its own record lists a doubt. Of two searches for the stress-free monoclinic phase, before any neutral vacancy was added, the less distorted cell was kept, which lay 18% of the way to another phase or variant. The other, at 31%, was 34 meV per formula unit lower in r²SCAN+rVV10.", "r²SCAN+rVV10": 18.6, "PBEsol": 19.2, "LDA": 19.1}, {"member": "HfO2", "r²SCAN+rVV10": 17.4, "r²SCAN": 18.0, "PBEsol": 18.2, "LDA": 17.0, "HSE06": 17.7}], "agreement": {"margin": 0.2, "all methods": {"on_each_member's_sign": {"agree": 2, "disagree": 0}, "on_each_pair's_order": {"agree": 1, "disagree": 0}}, "PBEsol against r²SCAN+rVV10": {"on_each_member's_sign": {"agree": 2, "disagree": 0}, "on_each_pair's_order": {"agree": 1, "disagree": 0}, "mean_difference": 0.7, "mean_absolute_difference_as_percent_of_the_mean_size": 3.9, "mean_absolute_difference_in_changes_between_members_as_percent_of_their_mean_size": 16.7}, "LDA against r²SCAN+rVV10": {"on_each_member's_sign": {"agree": 2, "disagree": 0}, "on_each_pair's_order": {"agree": 1, "disagree": 0}, "mean_difference": 0.05, "mean_absolute_difference_as_percent_of_the_mean_size": 2.5, "mean_absolute_difference_in_changes_between_members_as_percent_of_their_mean_size": 75.0}}}]}